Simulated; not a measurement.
{"formula": "ScRu6P4", "space_group": "P-6m2", "property": "Bader charges", "method": {"name": "r²SCAN, with Bader's analysis of the density", "program": "our DFT code", "known_error": "In our tests on over 100 crystals, our DFT code's and VASP's mean charges of an element differed by 0.01 e in the median, and by about 0.3 e at most, in perchlorates, where our DFT code's match a calculation with all the electrons."}, "notes": ["Sites are numbered by element in the order of the structure's list, and are given only where an element's atoms differ by 0.05 e or more.", "A Bader charge is not an oxidation state: in a salt it's usually smaller, and in an alloy it also counts how the atoms share the space.", "Our own script averages the atoms' charges, and gives any maximum of the density on a bond between two like atoms of a non-metal or metalloid to those atoms.", "Electrons between the atoms, as in an electride, count as an atom's unless the density has a maximum there."], "values": {"mean_charges_e": {"Sc": 1.68, "Ru": -0.03, "P": -0.37}, "charges_of_unlike_sites_e": {"Ru1": 0.11, "Ru2": -0.18, "P1": -0.25, "P2": -0.41}, "mean_basin_volumes_Å3": {"Sc": 10.5, "Ru": 14.4, "P": 13.3}}, "structure": {"cell": {"a": 6.89, "c": 3.648}, "sites": [["Sc", "1a", 0, 0, 0], ["Ru", "3j", 0.5358, 0.4642, 0], ["Ru", "3k", 0.1968, 0.8032, 0.5], ["P", "1c", "1/3", "2/3", 0], ["P", "3k", 0.8141, 0.1859, 0.5]], "relaxed_in": "r²SCAN", "starting_structure": "a calculated one from the Materials Project"}, "ground_state": {"method": "r²SCAN", "program": "our DFT code", "energy_above_hull_meV_per_atom": 0, "magnetic_order": "none"}, "run_times": {"this_property": ["Our DFT code, r²SCAN single point with Bader charges (11 atoms, 686 k-points): 27 s on 4 vCPUs (AMD EPYC)."]}}